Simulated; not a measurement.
{"formula": "CaN2Br2", "space_group": "C2/m", "property": "relaxed structure and formation energy", "method": {"name": "r²SCAN+rVV10", "program": "dft", "known_error": "On layered crystals in our tests, it missed measured formation enthalpies by 0.08 eV per atom and volumes by 1.9% on average. Its competing phases and elements may have used any of our builds. Put on one zero, their energies agreed within 0.13 meV per atom in nine of ten, but about one magnetic run in fifty ended in another state."}, "notes": ["The hull is built from a list of measured and predicted phases of these elements, in the same method. Most of those were relaxed by a learned potential and then loosely by DFT, which in a few left the potential's cell as it was.", "The formation energy is relative to fcc Ca, N₂ molecules and solid Br₂.", "Our list of phases has no other structure of this formula, so none was compared.", "The gap in r²SCAN+rVV10 is typically 20 to 30% too narrow, by our tests."], "structure": {"cell": {"a": 7.282, "b": 4.215, "c": 9.461, "beta": 99.42}, "sites": [["Ca", "2a", 0, 0, 0], ["N", "4i", 0.0582, 0, 0.47], ["Br", "4i", 0.3691, 0, 0.1679]], "relaxed_in": "r²SCAN+rVV10", "before_relaxation": {"source": "a calculated one from the Alexandria database", "space_group": "C2/m", "cell": {"a": 7.427, "b": 4.294, "c": 10.537, "beta": 97.36}, "sites": [["Ca", "2a", 0, 0, 0], ["N", "4i", 0.0481, 0, 0.4636], ["Br", "4i", 0.3606, 0, 0.1492]]}}, "values": {"formation_energy_eV_per_atom": -1.389, "energy_above_hull_meV_per_atom": 9, "cohesive_energy_eV_per_atom": 4.34, "band_gap_eV": 5.43, "gap_is_direct": false, "least_direct_gap_eV": 5.78, "density_g_per_cm3": 2.64, "volume_Å3_per_atom": 28.65, "magnetic_order": "none", "dimensions_of_bonding": 2, "is_polar": false, "nearest_neighbours_Å": {"N–N": 1.09, "Ca–Br": 2.89}, "neighbours": {"Ca": "6 Br at 2.89 Å [CaBr₆ octahedron, angles 86 to 94°]", "N": "1 N at 1.09 Å", "Br": "3 Ca at 2.89 Å"}, "lowest_mixture_of_other_formulas": [{"formula": "CaBr2", "space_group": "R-3m", "share_of_atoms": 0.6, "formation_energy_eV_per_atom": -2.298, "structure_is_from": "Alexandria"}, {"formula": "N2", "space_group": "P4_2/mnm", "share_of_atoms": 0.4, "formation_energy_eV_per_atom": -0.047, "structure_is_from": "the Materials Project"}], "energy_above_that_mixture_meV_per_atom": 9}, "notes_on_the_results": {"notes": ["DFT reaches this structure both by itself and after a learned potential has taken the relaxation's first steps. No distortion of lower symmetry was looked for, except any that an order of spins or orbitals brings, so the crystal may be unstable against one.", "Through its 6 Br, Ca shares edges with 6 Ca. That count leaves out N.", "The strongest bonds, judged by their lengths, form layers and separate N₂ groups, and the shortest contact between those is N–N at 3.47 Å. That joins two of one kind of part, and not parts of different kinds.", "The CaBr₂ in the mixture lies 7 meV per atom below a measured form, which is in space group Pnnm (COD 4031227).", "No moments survive from a start with parallel spins.", "The band gap is indirect, from the zone-boundary point k = (0, 0, 0.5) to the zone-boundary point k = (0.5, 0.5, 0). The least direct gap lies at a point near k = (0.31, 0.31, 0.18). Here k is in the reciprocal axes of the conventional cell."]}, "run_times": {"relaxation_and_ground_state": ["The learned potential PET-MAD, first guess at the structure, which DFT may not use (5 atoms): 10 s on 4 vCPUs (AMD EPYC).", "r²SCAN+rVV10 single point, 2 runs (5 atoms, spin-polarised): 11 s (72 k-points) and 11 s (54 k-points) on 4 vCPUs (Intel Xeon).", "r²SCAN+rVV10 relaxation, 3 runs (5 atoms): from 8 s (50 k-points, 2 steps) to 20 s (72 k-points, 9 steps) on 4 vCPUs (Intel Xeon), summing to 43 s.", "r²SCAN+rVV10 relaxation (5 atoms, 300 k-points, 2 steps): 5 s on 16 vCPUs (AMD EPYC).", "r²SCAN+rVV10 single point with band energies, 3 runs (5 atoms, 72 k-points): from 9 s (bands at 26 k-points) to 12 s (bands at 78 k-points) on 4 vCPUs (Intel Xeon), summing to 32 s.", "Together these used 8.5 vCPU-minutes."]}}